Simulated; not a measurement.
{"formula": "Ca2Cu2Ag", "space_group": "C2/c", "property": "Bader charges", "method": {"name": "r²SCAN, with Bader's analysis of the density", "program": "our DFT code", "known_error": "In our tests on over 100 crystals, our DFT code's and VASP's mean charges of an element differed by 0.01 e in the median, and by about 0.3 e at most, in perchlorates, where our DFT code's match a calculation with all the electrons."}, "notes": ["A Bader charge is not an oxidation state: in a salt it's usually smaller, and in an alloy it also counts how the atoms share the space.", "Our own script averages the atoms' charges, and gives any maximum of the density on a bond between two like atoms of a non-metal or metalloid to those atoms.", "Electrons between the atoms, as in an electride, count as an atom's unless the density has a maximum there."], "structure": {"cell": {"a": 9.823, "b": 5.622, "c": 7.914, "beta": 104.15}, "sites": [["Ca", "8f", 0.1472, 0.1445, 0.1462], ["Cu", "8f", 0.1421, 0.3561, 0.5029], ["Ag", "4e", 0, 0.6437, 0.25]], "relaxed_in": "r²SCAN", "starting_structure": "a calculated one from the Alexandria database"}, "values": {"mean_charges_e": {"Ca": 1.33, "Cu": -0.81, "Ag": -1.04}, "mean_basin_volumes_Å3": {"Ca": 15.0, "Cu": 23.1, "Ag": 29.7}}, "ground_state": {"method": "r²SCAN", "program": "our DFT code", "energy_above_hull_meV_per_atom": 42, "magnetic_order": "none"}, "run_times": {"this_property": ["Our DFT code, r²SCAN single point with Bader charges (10 atoms, 405 k-points): 17 s on 16 vCPUs (AMD EPYC)."]}}